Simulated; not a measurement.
{"formula": "NaIn3S5", "space_group": "Pbam", "property": "electric field gradients and quadrupole couplings", "method": {"name": "r²SCAN", "program": "dft", "known_error": "In our tests on 74 crystals, 83 quadrupole couplings of various elements lay typically 10% from the measured ones, and within 25% four times in five, though small ones can be far off."}, "notes": ["The gradients are for atoms at rest. Vzz is the tensor's principal value of largest size. A coupling is the size of eQVzz/h, for the isotope's tabulated quadrupole moment Q (Stone, IAEA, INDC(NDS)-0833, 2021). A site's number counts its element's sites in the structure's order.", "Spin–orbit coupling is left out, which can move the gradients at and beside In. In our tests it moved some heavy elements' by next to nothing, and Bi's in Bi₂Se₃ by over half.", "The remaining notes are on the crystal's structure and ground state.", "The gap in r²SCAN is typically 20 to 30% too narrow, by our tests."], "caution": "Some of these results are doubtful; see the notes after them.", "values": {"sites": {"Na": {"Vzz_1e21_V_per_m2": -0.61, "asymmetry": 0.56, "isotope": "23Na", "quadrupole_coupling_size_MHz": 1.54, "highest_NQR_line_MHz": 0.81}, "In1": {"Vzz_1e21_V_per_m2": 8.05, "asymmetry": 0.24, "Vzz_axis": "at 86° to its shortest bond (to S)", "isotope": "115In", "quadrupole_coupling_size_MHz": 150, "highest_NQR_line_MHz": 24.9}, "In2": {"Vzz_1e21_V_per_m2": -14.3, "asymmetry": 0.07, "Vzz_axis": "towards a neighbouring S", "isotope": "115In", "quadrupole_coupling_size_MHz": 268, "highest_NQR_line_MHz": 44.6}, "In3": {"Vzz_1e21_V_per_m2": 4.26, "asymmetry": 0.46, "Vzz_axis": "towards a neighbouring S", "isotope": "115In", "quadrupole_coupling_size_MHz": 79.5, "highest_NQR_line_MHz": 13.0}, "In4": {"Vzz_1e21_V_per_m2": -11.6, "asymmetry": 0.07, "Vzz_axis": "towards a neighbouring S", "isotope": "115In", "quadrupole_coupling_size_MHz": 217, "highest_NQR_line_MHz": 36.1}, "S1": {"Vzz_1e21_V_per_m2": 3.71, "asymmetry": 0.0, "isotope": "33S", "quadrupole_coupling_size_MHz": 6.22, "highest_NQR_line_MHz": 3.11}, "S2": {"Vzz_1e21_V_per_m2": -3.5, "asymmetry": 0.82, "isotope": "33S", "quadrupole_coupling_size_MHz": 5.87, "highest_NQR_line_MHz": 3.25}, "S3": {"Vzz_1e21_V_per_m2": -5.44, "asymmetry": 0.6, "isotope": "33S", "quadrupole_coupling_size_MHz": 9.12, "highest_NQR_line_MHz": 4.83}, "S4": {"Vzz_1e21_V_per_m2": -5.46, "asymmetry": 0.3, "isotope": "33S", "quadrupole_coupling_size_MHz": 9.16, "highest_NQR_line_MHz": 4.65}, "S5": {"Vzz_1e21_V_per_m2": -6.74, "asymmetry": 0.78, "isotope": "33S", "quadrupole_coupling_size_MHz": 11.3, "highest_NQR_line_MHz": 6.2}}}, "structure": {"cell": {"a": 12.534, "b": 16.222, "c": 3.813}, "sites": [["Na", "4g", 0.2468, 0.1283, 0], ["In", "2a", 0, 0, 0], ["In", "2d", 0, 0.5, 0.5], ["In", "4g", 0.0361, 0.3012, 0], ["In", "4h", 0.2106, 0.8788, 0.5], ["S", "4g", 0.0776, 0.8425, 0], ["S", "4g", 0.1364, 0.444, 0], ["S", "4h", 0.0854, 0.6407, 0.5], ["S", "4h", 0.1386, 0.0257, 0.5], ["S", "4h", 0.1672, 0.2541, 0.5]], "relaxed_in": "r²SCAN", "starting_structure": "a calculated one from the Materials Project"}, "ground_state": {"method": "r²SCAN", "program": "dft", "energy_above_hull_meV_per_atom": 3, "magnetic_order": "none"}, "notes_on_the_results": {"notes": ["By Löwdin's projections, In1's p orbital along the axis of Vzz holds 0.49 electrons, and the two across it 0.52 each on average; In2's p orbital along the axis of Vzz holds 0.55 electrons, and the two across it 0.49 each on average; In4's p orbital along the axis of Vzz holds 0.54 electrons, and the two across it 0.49 each on average. These counts move charge from anions to cations, so they compare only between sites with like neighbours, and to about 0.03 electron. In our tests an imbalance of under 0.2 electron followed the gradient poorly.", "Where the asymmetry is near 1, Vzz's sign and axis say little.", "The remaining notes are on the crystal's structure and ground state.", "Learned potentials relaxed some other structures of this formula and put them higher, and DFT didn't calculate them, so one may still be lower."]}, "run_times": {"this_property": ["r²SCAN single point with electric field gradients (36 atoms, 60 k-points): 19 s on 16 vCPUs (AMD EPYC).", "r²SCAN single point (36 atoms, 60 k-points): 28 s on 16 vCPUs (AMD EPYC).", "Together these used 13 vCPU-minutes."]}}